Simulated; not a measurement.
{"formula": "Pb2TmPaS6", "space_group": "R3", "property": "effective masses", "method": {"name": "r²SCAN+rVV10 without spin–orbit coupling or phonons, as the bare bands' conductivity masses, averaged over each edge's carriers at 300 K", "program": "Our DFT code and BoltzTraP2 26.3.1"}, "notes": ["A carrier's mass is the harmonic mean over directions.", "The distance to the next band is the least at one k-point, among the states within 0.1 eV of the edge.", "A density-of-states mass gives the effective density of states at 300 K, and can lie under the conductivity mass where a band isn't parabolic.", "Real 4f levels, which are left out, can lie within the gap, and then take the place of a band edge.", "Values are capped at 50 mₑ. A heavier mass is only rough, and the interpolation's noise can make it far too light.", "In reality an actinide's 5f bands are much changed by spin–orbit coupling and by correlation, which are left out, so the figures for any edge that is made of them are only a rough guide.", "Coordinates of k are in the reciprocal axes of the conventional cell.", "The remaining notes are on the crystal's structure and ground state.", "Few compounds of Pa have been made, so a missing competing phase is likelier than usual.", "Tm is calculated as trivalent, with its 4f electrons held in the core, so their moment and levels are left out. Its PAW file is pslibrary's, regenerated with an added f projector that was set by agreement with VASP.", "Tm's empty 4f level may really lie below the conduction band, and narrow the gap.", "Without spin–orbit coupling, the gap in r²SCAN+rVV10 of a compound of Pb, Bi or Po can be far wider than the real one, as it is in PbTe and Bi₂Te₃.", "With spin–orbit coupling a gap in r²SCAN+rVV10 is usually too narrow, so it needn't be nearer the real one than the gap without.", "The ground state's values with spin–orbit coupling are our DFT code's without it, plus the changes that VASP finds in r²SCAN, since our DFT code can't add it with our PAW files that hold 4f electrons in the core."], "caution": "Some of these results are doubtful; see the notes after them.", "values": {"electron_mass_mₑ": "over 50", "electron_masses_by_direction_mₑ": {"in the ab plane": "over 50", "along c": 38}, "electron_density_of_states_mass_mₑ": 28, "effective_density_of_conduction_states_at_300_K_per_cm3": 3.7e+21, "conduction_bottom_at": "zone-boundary point k = (0, 0, 1.5)", "distance_to_the_next_conduction_band_eV": 0.12, "hole_mass_mₑ": 2.5, "hole_masses_by_direction_mₑ": {"in the ab plane": 2.6, "along c": 2.4}, "hole_density_of_states_mass_mₑ": 5.2, "effective_density_of_valence_states_at_300_K_per_cm3": 3e+20, "valence_top_at": "near k = (0.14, 0.07, 0.07)", "distance_to_the_next_valence_band_eV": 0.12}, "structure": {"cell": {"a": 7.139, "c": 17.954}, "sites": [["Pb", "3a", 0, 0, 0], ["Pb", "3a", 0, 0, 0.4975], ["Tm", "3a", 0, 0, 0.2097], ["Pa", "3a", 0, 0, 0.7077], ["S", "9b", 0.0701, 0.3436, 0.7834], ["S", "9b", 0.0694, 0.718, 0.2834]], "relaxed_in": "r²SCAN+rVV10", "starting_structure": "a calculated one from the Alexandria database"}, "ground_state": {"method": "r²SCAN+rVV10", "program": "our DFT code", "energy_above_hull_meV_per_atom": 29, "magnetic_order_without_4f_moments": "none"}, "notes_on_the_results": {"notes": ["Electrons, whose edge lies at the zone-boundary point k = (0, 0, 1.5): 69 mₑ in the ab plane and 38.5 along c, with a harmonic mean of 54. Their density-of-states mass, with all bands and valleys, is 27.8 mₑ. At the edge's own wavevector, the next band lies 0.21 eV higher. Among the states within 0.1 eV of the edge, that vertical distance falls to about 0.12 eV.", "HSE06 puts the conduction bottom at zone-boundary point k = (0.5, 0, 0.5), so the electrons' masses may differ from these.", "HSE06 puts the valence top near k = (0.11, 0.14, 0.07), so the holes' masses may differ from these.", "The remaining notes are on the crystal's structure and ground state.", "The ground state's band edges weren't searched for again with spin–orbit coupling, so its gap with that may be too wide."], "on_the_method": {"known_error": "We have no test on bands as narrow as its electrons', whose masses depend strongly on the functional, and whose real carriers often hop as small polarons."}}, "run_times": {"this_property": ["Our DFT code, r²SCAN+rVV10 single point with band energies, 2 runs (10 atoms, 50 k-points): 8 s (bands at 1 k-point) and 18 s (bands at 40 k-points) on 4 vCPUs (Intel Xeon).", "Our DFT code, r²SCAN+rVV10 single point with band energies, 4 runs (10 atoms, 50 k-points): from 13 s (bands at 268 k-points) to 55 s (bands at 282 k-points) on 16 vCPUs, summing to 1.8 min.", "BoltzTraP2, band interpolation and Boltzmann transport (10 atoms, 7 bands, 550 irreducible k-points): 6 s on 4 vCPUs (Intel Xeon).", "Together these used 31 vCPU-minutes."]}}